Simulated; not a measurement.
{"formula": "Tb2Mg", "space_group": "I4/mmm", "property": "electric field gradients and quadrupole couplings", "method": {"name": "r²SCAN", "program": "our DFT code", "known_error": "In our tests on 74 crystals, none a known magnet or with a U, 83 quadrupole couplings lay typically 10% from the measured ones, but small ones can be far off, and in four salts with nearly degenerate d orbitals Fe's Mössbauer splittings were mostly 1.6 to 3 times too large."}, "notes": ["The gradients are for atoms at rest. Vzz is the tensor's principal value of largest size. A coupling is the size of eQVzz/h, for the isotope's tabulated quadrupole moment Q (Stone, IAEA, INDC(NDS)-0833, 2021).", "The gradients are those of the magnetic state, whose order, uneven filling of the orbitals or slight distortion can give a site a gradient or an asymmetry that the structure's symmetry forbids. Where it makes a site's atoms differ, the largest is given. An NQR line leaves out the hyperfine field of that order, which would split it.", "In our tests on five metals of lanthanides with 4f in the core, each relaxed in both codes, our DFT code's and VASP's gradients at atoms other than the lanthanide and Pt differed by up to a quarter, and small ones and their asymmetries by more.", "Any hyperfine field from the 4f moments of Tb is left out.", "The remaining notes are on the crystal's structure and ground state.", "Tb is calculated as trivalent, with its 4f electrons held in the core, so their moment and levels are left out. Its PAW file is pslibrary's, regenerated with an added f projector that was set by agreement with VASP."], "caution": "The crystal's structure or ground state is in some doubt; see the notes after the results.", "values": {"sites": {"Tb": {"Vzz_1e21_V_per_m2": null}, "Mg": {"Vzz_1e21_V_per_m2": -0.08, "asymmetry": 0.0, "Vzz_axis": "along c", "isotope": "25Mg", "quadrupole_coupling_size_MHz": 0.401, "highest_NQR_line_MHz": 0.12}}}, "structure": {"cell": {"a": 3.675, "c": 13.023}, "sites": [["Tb", "4e", 0, 0, 0.3409], ["Mg", "2a", 0, 0, 0]], "relaxed_in": "r²SCAN", "starting_structure": "a calculated one from the Materials Project"}, "ground_state": {"method": "r²SCAN", "program": "our DFT code", "energy_above_hull_meV_per_atom": 5, "magnetic_order_without_4f_moments": "ferromagnetic"}, "notes_on_the_results": {"notes": ["In 10²¹ V/m², Vzz comes out as −0.84 (asymmetry 0.00) at Tb. That isn't given as a value, since the 4f electrons are frozen as a round shell, which leaves out their own gradient.", "The remaining notes are on the crystal's structure and ground state.", "Learned potentials relaxed some other structures of this formula and put them higher, and DFT didn't calculate them, so one may still be lower.", "DFT often gives a metal weak moments, outside its 4f shells, that the real one lacks, so this one's may not be real."]}, "run_times": {"this_property": ["Our DFT code, r²SCAN single point with electric field gradients, 2 runs (3 atoms, spin-polarised): 18 s (4,608 k-points) and 54 s (10,800 k-points) on 16 vCPUs (AMD EPYC)."]}}